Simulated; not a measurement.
{"material": "A free film of brookite (Pbca) TiO2 with (001) faces, 6 layers of cations thick, at its crystal's own lattice, with 1 × (O replaced by 2 Cl) on each face of the cell", "series": ["A free film of brookite (Pbca) TiO2 with (001) faces, 6 layers of cations thick, at its crystal's own lattice, with both faces ended alike. What changes is the ending."], "method": "Plane-wave PAW DFT in VASP 6.6.1, with static nuclei and a 600 eV cutoff, on a neutral periodic film of Ti24O46Cl4 with 14 Å of vacuum and a dipole correction. It was cut from the crystal's r²SCAN+rVV10 structure (indexed on a cell of 9.167, 5.441 and 5.123 Å at 90.0°, 90.0° and 90.0°), with a face of 5.441 × 9.167 Å at 90.0°. Energies are on a 2×1 k-mesh that is shifted off Γ. Levels are on a 2×2 one with Γ, which can miss a band's edge, and so are HSE06's energies, as differences from r²SCAN+rVV10's. One-shot HSE06 is HSE06's energy and levels on r²SCAN+rVV10's orbitals, without self-consistency. There is no vibrational energy, substrate or electrode. The learned potential PET-MAD, with an electrostatic term of ours, relaxed 938 arrangements of a face on 3 cuts of the crystal, with the inside held, and then 64 whole films. With its steps, r²SCAN+rVV10 relaxed 2 structures, and this is the lowest that keeps the phase. The others ended +0.19 eV from it. No larger cell was searched, and no other phase unless the film fell into it. Every atom was free, with no symmetry. The other functionals' values are single points on that structure and on its crystal's. By our own marks, a film keeps its phase if at most a twentieth of its middle layers' bonds break, as few are new, and as vectors they lie within 0.35 Å of the crystal's on average. A bond that moves by over 1.2 Å counts as broken.", "known_errors": ["We have no measured energy for this sort of ending.", "The crystals' ionisation energies in HSE06, one-shot or self-consistent, against 9 from photoemission on oxides and GaN: 7% off on average (our mark is 10%), and 3 are too large in size; the changes between them are 71% off (mark 50%), and 24 of 27 go the right way. This missed our marks.", "A search with twice the effort, from another seed, found a lower form, by over 0.02 J/m², in 3 of 34 films with an ending or moved ions that keep their phase. The largest gain was 0.09 J/m², or 8% of their mean surface energy.", "The records give the forms so found, but a film with no such start may have missed as much.", "In PBEsol, Quantum ESPRESSO's energies for each area differ from VASP's by 1.1% on average, in 82 of our bare films.", "On average over the 83 of our bare TiO2 films that had both, one-shot HSE06 differs from self-consistent HSE06 by 1.2% in the energy for each area, -0.04 eV (-0.4%) in the ionisation energy and +0.40 eV (+10.1%) in the gap.", "All these functionals put the anatase, brookite and α-PbO₂-type crystals under rutile, but calorimetry has the first two 27 and 7 meV per cation over it (Ranade et al., 2002), so comparisons of TiO2's phases are biased against rutile."], "thickness_at_the_crystal's_density_nm": 1.54, "r²SCAN+rVV10_phase": "Of the 72 bonds that its middle has as cut, it has broken 0, and it has made 0 new. As vectors they lie 0.05 Å from the crystal's. The coordination there is 5.8. So it keeps its phase.", "energies": {"about": "The film's energy over that of its crystal and the gases, for the area of its two faces, so it's their mean. The cell takes up 4 HCl and gives off 2 H2O, as free molecules at 0 K.", "surface_energy_J_per_m2": {"r²SCAN+rVV10": 0.784, "r²SCAN": 0.594, "PBEsol": 0.536, "LDA": 0.743, "one-shot HSE06": 0.433, "spread_as_percent_of_the_main_value": 45}, "the_compound's_usual_phase": "rutile (P4₂/mnm)", "the_film's_energy_over_that_phase's_crystal_and_the_gases_meV_per_cation": {"r²SCAN+rVV10": 187.5, "r²SCAN": 125.4, "PBEsol": 97.2, "LDA": 161.0, "one-shot HSE06": 69.6}, "its_own_crystal's_part_of_that_meV_per_cation": {"r²SCAN+rVV10": -15.8, "r²SCAN": -28.7, "PBEsol": -41.9, "LDA": -31.7, "one-shot HSE06": -42.7}, "coverage": "2.00 × (O replaced by 2 Cl) per nm²", "energy_of_the_change_from_the_bare_film_eV": {"for": "each (O replaced by 2 Cl)", "r²SCAN+rVV10": -1.65, "r²SCAN": -1.359, "PBEsol": -1.163, "LDA": -1.474, "one-shot HSE06": -1.113, "methods_agree_on_the_sign": "yes"}}, "r²SCAN+rVV10_stress": {"about": "The film's stress beyond its crystal's, as the mean of its two faces. It's positive where a face would shrink, and x is along the cell's first axis.", "surface_stress_N_per_m": {"xx": -0.64, "yy": -0.71, "xy": -0.91}}, "levels_eV": {"the_top's_vacuum_over_the_bottom's": {"r²SCAN+rVV10": 0.0, "r²SCAN": 0.0, "PBEsol": 0.0, "LDA": 0.0}, "about_the_edges": "Against the vacuum beside each face. The film's own edges are its last filled and first empty levels, wherever in the film they lie. The crystal's edges are those of the bulk, placed by the mean potential at the middle layers' cations, so they leave out surface states and confinement.", "the_film's_own_edges": {"r²SCAN+rVV10": {"top": {"ionisation_energy": 8.54, "electron_affinity": 5.76}, "bottom": {"ionisation_energy": 8.54, "electron_affinity": 5.76}, "gap": 2.78}, "one-shot HSE06": {"top": {"ionisation_energy": 9.21, "electron_affinity": 4.92}, "bottom": {"ionisation_energy": 9.22, "electron_affinity": 4.92}, "gap": 4.29}}, "the_crystal's_edges": {"r²SCAN+rVV10": {"top": {"ionisation_energy": 8.52, "electron_affinity": 5.81}, "bottom": {"ionisation_energy": 8.53, "electron_affinity": 5.81}, "gap": 2.72}, "one-shot HSE06": {"top": {"ionisation_energy": 9.22, "electron_affinity": 4.98}, "bottom": {"ionisation_energy": 9.22, "electron_affinity": 4.98}, "gap": 4.24}}, "change_in_the_crystal's_ionisation_energy_from_the_bare_film_as_the_faces'_mean": {"r²SCAN+rVV10": -0.3, "one-shot HSE06": -0.31, "methods_agree_on_the_sign": "yes"}}, "r²SCAN+rVV10_structure": {"about": "Coordinations are Hoppe's effective ones, with their weighted bond lengths. An anion's charge is Bader's, with its hydrogens'. A face's anions are those down to 1.2 Å under its outer layer of cations. As cut, each layer has cations at more than one height, and the spacings are between the layers' mean heights, not between single planes.", "space_group_within_0.05_A": "P-1", "its_cut_leaves_two_like_faces": true, "the_crystal": {"coordination": 5.8, "bond_A": 1.943, "bader_charge_e": 2.35, "anions": ["16 O on 3 cations at 1.96 Å, -1.18 e"]}, "layers_of_cations_from_the_top": {"coordination": [4.5, 5.6, 5.8, 5.8, 5.6, 4.5], "bond_A": [1.903, 1.935, 1.943, 1.943, 1.935, 1.903], "bader_charge_e": [2.25, 2.34, 2.35, 2.35, 2.34, 2.25]}, "spacings_between_them_A": [2.612, 2.579, 2.563, 2.579, 2.612], "their_changes_from_the_crystal's_percent": [2.0, 0.7, 0.0, 0.7, 2.0], "each_face's_anions_and_any_foreign_ones_inside": {"top": ["2 Cl on 1 cation at 2.20 Å, -0.55 e", "3 O on 2 cations at 1.80 Å, -1.08 e", "3 O on 3 cations at 1.96 Å, -1.19 e"], "bottom": ["2 Cl on 1 cation at 2.20 Å, -0.55 e", "3 O on 2 cations at 1.80 Å, -1.08 e", "3 O on 3 cations at 1.96 Å, -1.19 e"]}, "cell_A": [[5.441, 0.0, 0.0], [0.0, 9.167, 0.0], [0.0, 0.0, 32.8]], "fractional_positions": {"Cl": "0.2132 0.9717 0.7868; 0.7143 0.7178 0.7657; 0.2863 0.2823 0.2342; 0.7870 0.0286 0.2132", "Ti": "0.1110 0.0569 0.7266; 0.6106 0.6152 0.7077; 0.1450 0.3794 0.6827; 0.6209 0.1222 0.6722; 0.3640 0.8625 0.6384; 0.9098 0.6278 0.6334; 0.4029 0.3740 0.5995; 0.9108 0.1331 0.5994; 0.5905 0.6341 0.5569; 0.0978 0.8724 0.5560; 0.5964 0.1287 0.5222; 0.0959 0.3730 0.5210; 0.9044 0.6270 0.4790; 0.4039 0.8713 0.4778; 0.9025 0.1277 0.4439; 0.4098 0.3659 0.4430; 0.0895 0.8669 0.4006; 0.5974 0.6260 0.4004; 0.0905 0.3722 0.3666; 0.6363 0.1376 0.3616; 0.3794 0.8778 0.3278; 0.8554 0.6207 0.3173; 0.3897 0.3848 0.2922; 0.8893 0.9431 0.2733", "O": "0.1597 0.2483 0.7252; 0.7898 0.0467 0.7158; 0.3359 0.5128 0.7092; 0.8516 0.5005 0.6876; 0.3299 0.9989 0.6858; 0.6130 0.7310 0.6623; 0.1111 0.7596 0.6585; 0.4105 0.2798 0.6530; 0.9029 0.2253 0.6505; 0.6526 0.0060 0.6289; 0.1488 0.4843 0.6282; 0.6470 0.5104 0.6067; 0.1520 0.9908 0.6065; 0.3895 0.7704 0.5844; 0.8914 0.7282 0.5830; 0.6115 0.2294 0.5732; 0.1150 0.2684 0.5720; 0.3492 0.4910 0.5496; 0.8502 0.0086 0.5494; 0.3505 0.9903 0.5285; 0.8497 0.5095 0.5285; 0.6088 0.7306 0.5056; 0.1112 0.7696 0.5054; 0.8891 0.2304 0.4945; 0.3916 0.2694 0.4944; 0.6498 0.0098 0.4714; 0.1506 0.4904 0.4714; 0.1501 0.9914 0.4505; 0.6511 0.5090 0.4503; 0.8853 0.7316 0.4279; 0.3887 0.7706 0.4268; 0.1089 0.2719 0.4169; 0.6109 0.2296 0.4155; 0.8484 0.0092 0.3934; 0.3533 0.4896 0.3933; 0.8515 0.5157 0.3717; 0.3477 0.9940 0.3710; 0.0975 0.7746 0.3495; 0.5899 0.7202 0.3469; 0.8893 0.2404 0.3415; 0.3874 0.2690 0.3376; 0.6705 0.0011 0.3141; 0.1487 0.4995 0.3123; 0.6643 0.4873 0.2907; 0.2105 0.9534 0.2842; 0.8408 0.7518 0.2748"}}, "notes_on_the_results": {"doubts": ["The bare film that its change counts from lies on another cut of the crystal, so that change includes rearranging the film from one cut to the other."]}, "run_times": ["a crystal's r²SCAN+rVV10 relaxation in VASP, with steps from PET-MAD (24 atoms): 976 s on 16 vCPUs (Intel Xeon).", "a search of the faces with the learned potential PET-MAD, 8 runs (72 to 74 atoms): 166 to 1,138 s each on 16 vCPUs (AMD EPYC, Intel Xeon).", "a film's r²SCAN+rVV10 relaxation in VASP, with steps from PET-MAD, 7 runs (72 to 74 atoms): 1,037 to 1,920 s each on 16 vCPUs (AMD EPYC).", "relaxations with the learned potential PET-MAD, 6 runs (72 to 74 atoms): 18 to 37 s each on 8 vCPUs (AMD EPYC, Intel Xeon).", "a film's single points in VASP, in r²SCAN+rVV10, r²SCAN, PBEsol and the LDA, with Bader's charges by critic2, 2 runs (72 to 74 atoms): 2,976 to 3,446 s each on 16 vCPUs (AMD EPYC).", "a film's one-shot HSE06 single point in VASP, after one in r²SCAN+rVV10, 2 runs (72 to 74 atoms): 1,292 to 2,386 s each on 32 vCPUs (Intel Xeon).", "a crystal's single points in VASP, in r²SCAN+rVV10, r²SCAN, PBEsol and the LDA, with Bader's charges by critic2, 2 runs (6 to 24 atoms): 170 to 580 s each on 8 vCPUs (AMD EPYC).", "a crystal's one-shot HSE06 single point in VASP, after one in r²SCAN+rVV10, 2 runs (24 atoms): 318 to 511 s each on 16 vCPUs (AMD EPYC).", "a crystal's single points in VASP, in r²SCAN+rVV10, r²SCAN, PBEsol and the LDA, with Bader's charges by critic2 (24 atoms): 640 s on 16 vCPUs (AMD EPYC).", "a crystal's r²SCAN+rVV10 relaxation in VASP, with steps from PET-MAD (6 atoms): 218 s on 8 vCPUs (AMD EPYC).", "a crystal's one-shot HSE06 single point in VASP, after one in r²SCAN+rVV10 (6 atoms): 351 s on 8 vCPUs (AMD EPYC).", "a molecule's r²SCAN+rVV10 relaxation in VASP, and its single points in the other functionals, 2 runs (2 to 3 atoms): 239 to 457 s each on 16 vCPUs (AMD EPYC)."]}